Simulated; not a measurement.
{"what": "Modifying a surface, as before an etch: OH replaced by F, on hydroxylated wurtzite ZnO(0001), with 5.6 bridging OH per nm²", "coverage": "6 exchanges in the cell, which is 5.5 per nm², or 1/2 for each (1×1) cell of the unreconstructed face", "series": "The coverage changes, through 1, 2, 4 and 6 in the cell.", "method": "Plane-wave PAW DFT in our DFT code, with a smooth cutoff centred on 570 eV, a Γ-centred 2×2 mesh, a dipole correction, and Gaussian smearing of 0.02 eV, extrapolated to zero. Slabs and gases were relaxed in r²SCAN+rVV10. RPBE, rev-vdW-DF2 and HSE06 are single points on the r²SCAN+rVV10 structures and lattice, and of those only rev-vdW-DF2 has dispersion. The cell keeps the untreated lattice, so a modified layer can be strained. Energies have no zero-point, thermal or spin–orbit terms, and none is a barrier. Each slab's energy had a search for lower electronic states, spin-polarised ones included (a lighter one in HSE06). Each gas is the lowest of a few shapes, in each functional's own lowest spin, which needn't be the measured ground state.", "starting_surface": "Zn₄₈H₁₂O₅₄, over 108.1 Å². The slab was cut from the bulk crystal, with 4 bilayers, of which the lowest 2 are held. It has one OH for every two top Zn, at places that were sought with the learned potential PET-MAD and ranked in r²SCAN+rVV10. Its back has H on half of the O, which fills its bands. The slab is undoped, so the field of the crystal's spontaneous polarisation isn't screened by carriers.", "search": "Basin hopping with short anneals, on the learned potentials PET-MAD-XS and PET-MAD-S (1.6), which have no spin, tried 13,931 structures, with the added atoms on the surface, in its bonds and beneath it. The lowest structures from other starting surfaces, at a lower coverage (repeated at other sites) and with other added elements were also tried here, first on a learned potential. The surface's own atoms could move, but none was added or lost beyond the exchange, which fixes only the net composition. A structure didn't count if a molecule had come off (but for a hydride that hydrogen bonds hold), if two like added atoms had bonded, if one lay among the held atoms, or if it stood over 6 Å above the starting top. DFT calculated 16 of them and relaxed 11, with PET-MAD-S choosing the optimiser's steps. The lowest in this cell needn't be the real surface's form, nor one that it can reach.", "known_errors": "This surface's values haven't been checked against measurements. On elemental metals, r²SCAN+rVV10 overbound 14 measured adatoms by a mean 12% of their bonds (0.41 eV), and RPBE erred by 5%. Against nine measured enthalpies of reactions among main-group gases, the bare electronic energies were off by a mean 2% (0.16 eV) in r²SCAN+rVV10, 8% in RPBE, 5% in rev-vdW-DF2 and 2% in HSE06. Against four of tungsten's fluorides, which also lack spin–orbit coupling, r²SCAN+rVV10 overbound by a mean 7% (0.9 eV). Removal energies haven't been checked against measurements, and aren't etch rates. They can jump by several eV between coverages, with how well the hole heals. Of about 1,600 whose remaining atoms another calculation also reached, a fifth were over 10% lower with the rest in its lowest known form. RPBE's removal energies can be far below the others'. In one test each on Si, TiN and HfO₂, relaxing the slabs in RPBE at its own volume raised them by 1, 5 and 19% (up to 0.65 eV), which closed under a fifth of that difference. A second search, twice as hard and from another seed, ended over 0.05 eV a cell above or below the first in 3 of 78 plain overlayers, and in 33 of 76 rebuilt layers. Those 33 differed by a median 3% of the mean reaction energy (0.04 eV), and four by over 10%. On the same structures and one k-point, VASP differed from our DFT code by a mean 0.7% in both 173 reaction energies (0.01 eV) and 100 removal energies (0.03 eV).", "lowest_structure_in_r²SCAN+rVV10": "The added atoms lie on the surface, and break none of its back bonds.", "reaction_energies_eV (negative is downhill)": [{"reaction": "OH(surface) + HF(g) → F(surface) + H₂O(g)", "mean_from_the_starting_surface": {"r²SCAN+rVV10": -0.37, "RPBE": -0.43, "rev-vdW-DF2": -0.32, "HSE06": -0.4}, "methods_on_its_sign": "they agree", "mean_from_4_to_6_in_the_cell": {"r²SCAN+rVV10": -0.24, "RPBE": -0.33, "rev-vdW-DF2": -0.21, "HSE06": -0.29}}, {"reaction": "OH(surface) + 1/2 F₂(g) → F(surface) + 1/2 O₂(g) + 1/2 H₂(g)", "mean_from_the_starting_surface": {"r²SCAN+rVV10": -0.7, "RPBE": -0.76, "rev-vdW-DF2": -0.61, "HSE06": -0.69}, "methods_on_its_sign": "they agree"}], "taking_off_an_atom": {"about": "The energy to take one atom of the surface into the gas, alone or with ligands from within 5 Å. PET-MAD-S ranked up to 12 unlike atoms that have enough within that reach, mostly with only their own and the nearest others, and DFT relaxed what the easiest of those left behind. That had no further search, so each value is an upper bound on its reaction's energy in this cell. A lone atom was taken from a modified site. Bonds and moves are net changes, since a like atom can drop into the hole. Only these products were tried.", "from_this_surface": [{"leaves_as": "ZnF₂(g)", "its_unpaired_electrons_in_r²SCAN+rVV10": 0, "energy_eV": {"r²SCAN+rVV10": 4.14, "RPBE": 2.58, "rev-vdW-DF2": 3.49, "HSE06": 3.39}, "methods_on_the_sign": "they agree", "bonds_cut": {"Zn–O": 3, "Zn–F": 4}, "its_ligands": "It had 2 of its 2 ligands already.", "atoms_tried": 2, "largest_move_of_the_rest_Å": 0.33}]}, "the_modified_layer": {"about": "All in r²SCAN+rVV10, as means over each group. For the surface's own atoms, two numbers are the values before and after the modification. Bonds are judged by distance. A back bond joins two of the starting surface's atoms, other than H and terminal groups, and counts as broken once it's 25% longer or another atom has gone into it. ICOHP (more negative for a stronger covalent bond, and not a bond energy) and the bond order ICOBI come from our DFT code's own, still provisional projection, and compare only between bonds of the same elements. Bader's charges are left out where their basins are in doubt. Löwdin's depend on the projection, and show only trends.", "added_atoms": [{"atoms": "6 F, bonded to 3 Zn", "height_over_those_Å": 1.17, "Bader_charge_e": -0.78, "Löwdin_charge_e": -0.73, "F–Zn": {"length_Å": 2.141, "range_Å": [2.07, 2.18], "ICOHP_eV": -1.03, "ICOBI": 0.13}}], "lowest_and_highest_added_atom_over_the_starting_top_Å": [-1.03, -1.03], "mean_distance_to_the_nearest_like_added_atom_Å": {"F": 3.22}, "the_surface's_atoms": [{"atoms": "6 Zn, bonded to 1 F of the added atoms", "rise_Å": -0.01, "Bader_charge_e": [1.29, 1.32], "change_of_Löwdin_charge_e": 0.02, "back_bonds_an_atom": {"before": 4.0, "kept": 3.0, "lost_in_the_exchange": 1.0}, "kept_back_bonds": {"to": "O", "length_Å": [1.943, 1.936], "ICOHP_eV": [-2.12, -2.14], "ICOBI": [0.272, 0.275]}}, {"atoms": "6 Zn, bonded to 2 F of the added atoms", "rise_Å": -0.03, "Bader_charge_e": [1.34, 1.37], "change_of_Löwdin_charge_e": 0.02, "back_bonds_an_atom": {"before": 5.0, "kept": 3.0, "lost_in_the_exchange": 2.0}, "kept_back_bonds": {"to": "O", "length_Å": [2.029, 2.022], "ICOHP_eV": [-1.78, -1.8], "ICOBI": [0.236, 0.242]}}], "broken_back_bonds_in_the_cell": 0}, "levels_eV": {"about": "The edges are the highest filled and lowest empty levels on the mesh, from the vacuum over the top face. The whole slab's are often states of its untreated back. They are a thin slab's, which may be surface states, and aren't the bulk's ionisation energy or electron affinity.", "edges": {"r²SCAN+rVV10": {"before": {"whole_slab": [-4.23, -2.66]}, "after": {"whole_slab": [-6.82, -5.18]}}, "HSE06": {"before": {"whole_slab": [-5.0, -2.15]}, "after": {"whole_slab": [-7.64, -4.71]}}}, "rise_of_the_vacuum_level_over_the_held_atoms'_potential": {"r²SCAN+rVV10": 2.59, "RPBE": 2.47, "rev-vdW-DF2": 2.54, "HSE06": 2.66}}, "other_structures": {"others_that_r²SCAN+rVV10_relaxed_to_within_0.01_to_0.2_eV_a_cell": 5, "some_with_other_sites_or_bonds (which needn't be the next lowest)": [{"r²SCAN+rVV10_energy_above_this_one_eV_a_cell": 0.19, "added_atoms": "3 F bonded to 2 Zn; 3 F bonded to 3 Zn. Broken bonds of the surface's own: 0."}, {"r²SCAN+rVV10_energy_above_this_one_eV_a_cell": 0.79, "added_atoms": "5 F bonded to 3 Zn; 1 F bonded to 2 Zn, with at least one of those over 0.6 Å above it. Broken bonds of the surface's own: 0."}]}, "structure": {"about": "Relaxed in r²SCAN+rVV10, in Cartesian Å, and without its 78 deepest atoms.", "cell": [[11.174, 0.0, 0.0], [-5.587, 9.677, 0.0], [0.0, 0.0, 31.0]], "added": ["F -0.29 3.19 12.63", "F 5.30 9.64 12.63", "F 5.30 3.19 12.63", "F -0.28 6.41 12.63", "F -0.28 9.64 12.63", "F 5.31 6.41 12.63"], "others": ["Zn 0.69 1.58 11.54", "Zn 0.69 4.80 11.54", "Zn 6.28 1.58 11.54", "Zn 6.28 8.03 11.54", "Zn 0.69 8.03 11.54", "Zn 6.28 4.80 11.54", "Zn 3.72 3.19 11.30", "Zn 9.31 3.19 11.30", "Zn 3.72 9.64 11.30", "Zn -1.87 9.64 11.30", "Zn -1.87 6.41 11.30", "Zn 3.72 6.42 11.30", "O 1.80 3.19 10.96", "O 7.39 3.19 10.96", "O -3.78 9.64 10.96", "O 1.81 9.64 10.96", "O 1.80 6.42 10.96", "O 7.39 6.42 10.96", "O 4.53 4.80 10.61", "O 4.53 8.03 10.61", "O 4.53 1.58 10.61", "O -1.06 8.03 10.61", "O -1.06 4.80 10.61", "O 10.12 1.58 10.61"]}, "run_times": ["r²SCAN+rVV10 relaxation of the starting surface in our DFT code, with other functionals' single points (114 atoms): 723 s on 16 vCPUs (AMD EPYC).", "r²SCAN+rVV10 relaxations of a gas in our DFT code, with other functionals' single points, 6 runs (2 to 3 atoms): 29 to 1,851 s each on 8 vCPUs (AMD EPYC, Intel Xeon).", "r²SCAN+rVV10 relaxations with the treatment undone, in our DFT code (114 atoms): 144 s on 16 vCPUs (AMD EPYC).", "HSE06 single points in our DFT code, from r²SCAN+rVV10's states, 2 runs (108 to 114 atoms): 49 to 53 s each on one H200.", "basin hopping on the learned potentials PET-MAD-XS and PET-MAD-S (1.6), 2 runs (108 atoms): 1,405 to 1,857 s each on 16 vCPUs (AMD EPYC, Intel Xeon).", "r²SCAN+rVV10 relaxations of a coverage's candidates in our DFT code, with other functionals' single points (108 atoms): 1,591 s on 16 vCPUs (AMD EPYC).", "relaxations with a learned potential, and not DFT, 3 runs (108 atoms): 1 s each on one shared H100.", "r²SCAN+rVV10 relaxations of the surfaces that products leave behind, in our DFT code, with other functionals' single points (105 atoms): 479 s on 16 vCPUs (AMD EPYC)."]}